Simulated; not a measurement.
{"formula": "PdSeI2", "space_group": "P-1", "property": "relaxed structure and formation energy", "method": {"name": "r²SCAN+rVV10", "program": "dft", "known_error": "On layered crystals in our tests, it missed measured formation enthalpies by 0.08 eV per atom and volumes by 1.9% on average. Its competing phases and elements may have used any of our builds. Put on one zero, their energies agreed within 0.13 meV per atom in nine of ten, but about one magnetic run in fifty ended in another state."}, "notes": ["A learned potential took the relaxation's first steps, and DFT finished it. No distortion of lower symmetry was looked for, except any that an order of spins or orbitals brings, so the crystal may be unstable against one.", "The values with spin–orbit coupling rest on a further run, with no atom moved. All the others leave it out.", "The hull is built from a list of measured and predicted phases of these elements, in the same method. Most of those were relaxed by a learned potential and then loosely by DFT, which in a few left the potential's cell as it was.", "In our tests the cohesive energies of 22 transition metals missed by 0.4 eV per atom on average, and a compound carries its elements' errors in proportion.", "A label such as I1 counts that element's sites, in the structure's order.", "The formation energy is relative to fcc Pd (ferromagnetic in r²SCAN+rVV10, unlike the real metal; the moments lower that metal by about 10 meV per Pd atom), trigonal Se and solid I₂.", "Our list of phases has no other structure of this formula, so none was compared."], "caution": "Some of these results are doubtful; see the notes after them.", "structure": {"cell": {"a": 4.264, "b": 6.988, "c": 9.048, "alpha": 113.9, "beta": 93.18, "gamma": 99.44}, "sites": [["Pd", "2i", 0.2495, 0.2376, 0.4976], ["Se", "2i", 0.1498, 0.8515, 0.3468], ["I", "2i", 0.1858, 0.2235, 0.9258], ["I", "2i", 0.3724, 0.6571, 0.6971]], "relaxed_in": "r²SCAN+rVV10", "before_relaxation": {"source": "a calculated one, made by putting other elements into a structure from the Materials Project or the Crystallography Open Database and relaxing it with the learned potential PET-OMat", "space_group": "P-1", "cell": {"a": 4.574, "b": 7.224, "c": 9.168, "alpha": 111.58, "beta": 95.67, "gamma": 102.38}, "sites": [["Pd", "2i", 0.2495, 0.2412, 0.4998], ["Se", "2i", 0.1274, 0.8663, 0.3562], ["I", "2i", 0.1879, 0.2214, 0.9253], ["I", "2i", 0.4, 0.6495, 0.691]]}}, "values": {"formation_energy_eV_per_atom": -0.212, "energy_above_hull_meV_per_atom": 16, "cohesive_energy_eV_per_atom": 2.73, "band_gap_eV": 0.71, "gap_is_direct": false, "least_direct_gap_eV": 0.82, "density_g_per_cm3": 6.05, "volume_Å3_per_atom": 30.12, "magnetic_order": "none", "formation_energy_with_spin_orbit_eV_per_atom": -0.207, "band_gap_with_spin_orbit_eV": 0.69, "least_direct_gap_with_spin_orbit_eV": 0.8, "dimensions_of_bonding": 2, "is_polar": false, "nearest_neighbours_Å": {"Pd–Se": 2.43, "Se–I": 2.59, "Pd–I": 2.69}, "neighbours": {"Pd": "3 Se (2 at 2.43 and 1 at 3.12 Å) and 3 I (2 at 2.69 and 1 at 3.44 Å) [PdSe₂I₂ square, angles 82 to 98°; 2 more I at 3.94 to 3.97 Å]", "Se": "3 Pd (2 at 2.43 and 1 at 3.12 Å) and 1 I at 2.59 Å", "I1": "1 Se at 2.59 Å", "I2": "3 Pd (2 at 2.69 and 1 at 3.44 Å, the nearest two 93° apart)"}, "shortest_distances_of_other_pairs_Å": {"Pd–Pd": 3.66}, "lowest_mixture_of_other_formulas": [{"formula": "PdSeI", "space_group": "P4_2/mmc", "share_of_atoms": 0.75, "formation_energy_eV_per_atom": -0.304, "structure_is_by_analogy": true}, {"formula": "I2", "share_of_atoms": 0.25}], "energy_above_that_mixture_meV_per_atom": 16}, "notes_on_the_results": {"notes": ["Through its 3 I, Pd shares edges with 2 Pd, and corners with 2 Pd (Pd–I–Pd 87°). That count leaves out Se.", "The strongest bonds, judged by their lengths, form layers, and the shortest contact between those is I–I at 3.51 Å.", "No moments survive from a start with parallel spins.", "The band gap is indirect, from a point near k = (0.03, 0.03, −0.03) to a point near k = (0.42, 0.1, −0.01). The least direct gap lies at the zone-boundary point k = (0.5, −0.5, 0). Here k is in the reciprocal axes of the conventional cell.", "In our tests on compounds of Rh, Ir, Pd, Pt or Au with oxygen or a halogen, so narrow a gap in r²SCAN+rVV10 was typically 45 to 65% narrower than HSE06's, which may itself be too wide."]}, "run_times": {"relaxation_and_ground_state": ["The learned potential PET-MAD, first guess at the structure, which DFT may not use (8 atoms): 16 s on 4 vCPUs (AMD EPYC).", "r²SCAN+rVV10 single point, 2 runs (8 atoms): 8 s (64 k-points) and 21 s (48 k-points, spin-polarised) on 4 vCPUs.", "r²SCAN+rVV10 single point (8 atoms, 192 k-points): 15 s on 16 vCPUs (Intel Xeon).", "r²SCAN+rVV10 relaxation, 2 runs (8 atoms): 16 s (84 k-points, 9 steps) and 31 s (160 k-points, 6 steps) on 16 vCPUs (Intel Xeon).", "r²SCAN+rVV10 single point with band energies, 3 runs (8 atoms, 96 k-points): from 9 s (bands at 30 k-points) to 14 s (bands at 44 k-points) on 16 vCPUs, summing to 34 s.", "r²SCAN+rVV10+SOC single point with band energies (8 atoms, 64 k-points, bands at 14 k-points): 23 s on 16 vCPUs (Intel Xeon).", "Together these used 35 vCPU-minutes."]}}